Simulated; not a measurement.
{"formula": "MgNbRu2", "space_group": "Fm-3m", "property": "optical response and colour of a metal", "method": {"name": "r²SCAN", "program": "dft", "known_error": "In our tests on 21 metals, its reflectance near 633 nm missed the measured one by 4 percentage points in the median, but by 19 to 28 in copper, TiN and AuAl₂, and in an earlier test by 38 in VN."}, "notes": ["The spectrum is that of independent particles, without local fields or spin–orbit coupling. The free electrons' damping isn't calculated, but taken as 0.1 eV. The transitions between bands are smeared by 0.1 eV, and their lifetimes, which would smooth peaks and dips, are left out.", "A reflectance is a flat surface's at normal incidence, and the colour is that of its mirror reflection in daylight. They and ε are means over polarisations. The film is free-standing and has that mean ε, and the sunlight is AM1.5G. The sphere is far smaller than the wavelength, and a value for a range is a mean over photon energy.", "The lowest plasmon is taken as the first energy at which ε₁ rises through zero with an ε₂ under 2, or under 5 if that zero is sharp. The strongest peak of energy loss can lie far higher. Over 8 eV ε₁ often grazes zero, so the plasmon can be many eV wide, and another zero could have counted. Its energy hasn't been tested against measurement."], "values": {"unscreened_plasma_energy_of_free_electrons_eV": 5.0, "lowest_plasmon_eV": 16.39, "interband_onset_eV": null, "reflectance_percent": {"450 nm": 56, "550 nm": 55, "633 nm": 55, "650 nm": 55}, "permittivity_at_633_nm": {"ε1": 13, "ε2": 29}, "interband_ε2": {"0.5 eV": 64, "0.75 eV": 23, "1 eV": 18, "1.25 eV": 13, "1.5 eV": 19, "2 eV": 28, "3 eV": 40, "5 eV": 12}, "colour_CIELAB": {"L*": 79, "a*": 2, "b*": -2, "C*": 3}, "sunlight_absorbed_by_an_opaque_piece_percent": 43, "daylight_through_a_10_nm_film_percent": 16, "absorption_of_a_small_sphere_in_water_um2_per_um3": {"400 to 700 nm": 7.1, "700 to 1350 nm": 5.0}, "mean_interband_ε2_from_800_to_2500_nm": 24}, "structure": {"cell": {"a": 6.228}, "sites": [["Mg", "4a", 0, 0, 0], ["Nb", "4b", 0.5, 0.5, 0.5], ["Ru", "8c", 0.25, 0.25, 0.25]], "relaxed_in": "r²SCAN", "starting_structure": "a calculated one from the Open Quantum Materials Database"}, "ground_state": {"method": "r²SCAN", "program": "dft", "energy_above_hull_meV_per_atom": 9, "magnetic_order": "none"}, "notes_on_the_results": {"notes": ["The mean ε₁ first rises through zero at 1.15 eV, but with an ε₂ of 15 that is too damped to count as a plasmon. The lowest zero that is sharp, or has little loss, is the plasmon at 16.39 eV.", "Up to 8 eV, the mean ε₂ of the transitions between bands has a local peak of 40 at 3.0 eV. It is already over 1 at 0.3 eV, the lowest energy that is looked at, so no onset is given. A clear window, in which it stays under 1 just above the plasmon, is looked for only where the plasmon lies under 5 eV.", "Between 0.5 and 5 eV, a small sphere of it in water absorbs with its most prominent peak at 1.16 eV, where its cross-section for each volume is 7.6 μm² per μm³ and ε is 0.85 + 15i. By 5 eV that cross-section has risen further, to 41. The sphere's plasmon needs ε₁ near −3.5 and a small ε₂.", "The remaining notes are on the crystal's structure and ground state.", "The crystal lies 9 meV per atom above another structure of this formula, one from OQMD in space group P4/mmm."]}, "run_times": {"this_property": ["r²SCAN single point with independent-particle optics (4 atoms, 1,024 k-points, 63 bands, k·p interpolation between the k-points): 19 s on 4 vCPUs (AMD EPYC)."]}}